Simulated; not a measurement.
{"formula": "NaUBrCl4", "space_group": "C2/m", "property": "band gap", "method": {"name": "HSE06, without phonons or spin–orbit coupling", "program": "dft", "known_error": "We have no test on such magnets, and in our tests on four magnetic dioxides of actinides HSE06 missed the measured gap by 0.3 eV on average."}, "notes": ["Spin–orbit coupling, which is left out, splits a partly filled f shell, and may change this gap markedly.", "Coordinates of k are in the reciprocal axes of the conventional cell.", "The remaining notes are on the crystal's structure and ground state.", "The ground state's moments on uranium are the spins alone, without the orbital moments that spin–orbit coupling brings. The real moments on uranium, and their order, may be quite different, or they may vanish.", "r²SCAN+U can choose the wrong magnetic order, or give one to a crystal that really has none."], "caution": "The crystal's structure or ground state is in some doubt; see the notes after the results.", "structure": {"cell": {"a": 12.186, "b": 8.989, "c": 9.944, "beta": 111.1}, "sites": [["Na", "4i", 0.1141, 0, 0.3865], ["U", "4i", 0.3603, 0, 0.7885], ["Br", "4i", 0.3821, 0, 0.0863], ["Cl", "4i", 0.1266, 0, 0.6749], ["Cl", "4i", 0.3588, 0, 0.5292], ["Cl", "8j", 0.1321, 0.2134, 0.1996]], "relaxed_in": "r²SCAN+U (U = 1 eV on uranium)", "starting_structure": "a calculated one from the Alexandria database"}, "values": {"band_gap_eV": 3.13, "gap_type": "direct", "valence_top_at": "zone-boundary point k = (1, 0, 0)", "conduction_bottom_at": "zone-boundary point k = (1, 0, 0)", "least_direct_gap_eV": 3.13, "band_gap_with_spin_orbit_eV": null, "sizes_of_the_largest_moments_within_atomic_spheres_μB": {"U": 1.86}}, "ground_state": {"method": "r²SCAN+U", "program": "dft", "energy_above_hull_meV_per_atom": 40, "band_gap_eV": 1.75, "band_gap_with_spin_orbit_eV": 1.61, "magnetic_order": "ferromagnetic", "kind_of_order_is_decided_in_this_method": false}, "notes_on_the_results": {"notes": ["Both edges belong to the majority spin.", "HSE06 with spin–orbit coupling isn't set up here for magnets. The change that the coupling makes in r²SCAN+U would leave a gap of 2.98 eV, but what it does to this partly filled shell there needn't hold in HSE06.", "The remaining notes are on the crystal's structure and ground state.", "The magnetic order is undecided, since the lowest states are too close to rank with confidence."]}, "run_times": {"this_property": ["HSE06 single point with band energies (14 atoms, 18 k-points, bands at 4 k-points, spin-polarised): 27 min on 16 vCPUs (Intel Xeon).", "HSE06 single point with band energies (14 atoms, 18 k-points, bands at 4 k-points, spin-polarised): 11 min on 32 vCPUs (Intel Xeon).", "PBEsol+U single point, 2 runs (14 atoms, 9 k-points, spin-polarised): 10 to 28 s each on 4 vCPUs (Intel Xeon).", "PBEsol+U search for the lowest filling of the orbitals (14 atoms, 9 k-points, spin-polarised, light settings): 3.2 min on 4 vCPUs (Intel Xeon).", "Together these used 13 vCPU-hours."]}}